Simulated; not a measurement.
{"formula": "Pt2Ag4Au3", "space_group": "C2/m", "property": "relaxed structure and formation energy", "method": {"name": "r²SCAN", "program": "dft", "known_error": "On alloys and other crystals with few anions or none in our tests, it missed measured formation enthalpies by 0.05 eV per atom and volumes by 1.5% on average. Its competing phases and elements may have used any of our builds. Put on one zero, their energies agreed within 0.13 meV per atom in nine of ten, but about one magnetic run in fifty ended in another state."}, "notes": ["A learned potential took the relaxation's first steps, and DFT finished it. No distortion of lower symmetry was looked for, except any that an order of spins or orbitals brings, so the crystal may be unstable against one.", "The values with spin–orbit coupling rest on a further run, with no atom moved. All the others leave it out.", "The hull is built from a list of measured and predicted phases of these elements, in the same method. Most of those were relaxed by a learned potential and then loosely by DFT, which in a few left the potential's cell as it was.", "In our tests the cohesive energies of 22 transition metals missed by 0.4 eV per atom on average, and a compound carries its elements' errors in proportion.", "The states at the Fermi level are averaged over about 0.1 eV.", "A label such as Ag1 counts that element's sites, in the structure's order.", "The formation energy is relative to fcc Pt, fcc Ag and fcc Au.", "Our list of phases has no other structure of this formula, so none was compared."], "structure": {"cell": {"a": 12.15, "b": 4.073, "c": 6.444, "beta": 108.71}, "sites": [["Pt", "4i", 0.33, 0, -0.0004], ["Ag", "4i", 0.2224, 0, 0.3313], ["Ag", "4i", 0.4452, 0, 0.6711], ["Au", "2a", 0, 0, 0], ["Au", "4i", 0.112, 0, 0.6687]], "relaxed_in": "r²SCAN", "before_relaxation": {"source": "a calculated one from the Alexandria database", "space_group": "C2/m", "cell": {"a": 12.262, "b": 4.098, "c": 6.519, "beta": 108.44}, "sites": [["Pt", "4i", 0.33, 0, 0], ["Ag", "4i", 0.2222, 0, 0.3307], ["Ag", "4i", 0.4452, 0, 0.6711], ["Au", "2a", 0, 0, 0], ["Au", "4i", 0.1122, 0, 0.6692]]}}, "values": {"formation_energy_eV_per_atom": -0.045, "energy_above_hull_meV_per_atom": 31, "cohesive_energy_eV_per_atom": 3.72, "band_gap_eV": 0.0, "states_at_fermi_level_per_eV_per_atom": 0.33, "unenhanced_sommerfeld_coefficient_mJ_per_K2_per_mol_of_atoms": 0.79, "density_g_per_cm3": 15.53, "volume_Å3_per_atom": 16.78, "magnetic_order": "none", "formation_energy_with_spin_orbit_eV_per_atom": -0.037, "band_gap_with_spin_orbit_eV": 0.0, "states_at_fermi_level_with_spin_orbit_per_eV_per_atom": 0.34, "dimensions_of_bonding": 3, "is_polar": false, "nearest_neighbours_Å": {"Pt–Au": 2.82, "Pt–Pt": 2.82, "Pt–Ag": 2.84, "Ag–Au": 2.86}, "neighbours": {"Pt": "2 Pt at 2.82 Å, 5 Au (1 at 2.82, 2 at 2.87 and 2 at 2.90 Å) and 5 Ag (1 at 2.84, 3 at 2.87 and 1 at 2.89 Å) [cuboctahedron]", "Ag1": "3 Pt (1 at 2.84 and 2 at 2.87 Å), 4 Au (3 at 2.86 and 1 at 2.90 Å) and 5 Ag (3 at 2.88 and 2 at 2.90 Å) [cuboctahedron]", "Ag2": "6 Au (2 at 2.86, 2 at 2.88 and 2 at 2.91 Å), 2 Pt at 2.87 and 2.89 Å and 4 Ag (3 at 2.88 and 1 at 2.92 Å) [cuboctahedron]", "Au1": "6 Ag at 2.86 Å, 2 Au at 2.88 Å and 4 Pt at 2.90 Å [cuboctahedron]", "Au2": "3 Pt (1 at 2.82 and 2 at 2.87 Å), 7 Ag at 2.86 to 2.91 Å and 2 Au at 2.88 and 2.89 Å [cuboctahedron]"}, "lowest_mixture_of_other_formulas": [{"formula": "Ag2Au3", "space_group": "P4/m", "share_of_atoms": 0.556, "formation_energy_eV_per_atom": -0.071, "structure_is_from": "OQMD"}, {"formula": "PtAg", "space_group": "R-3m", "share_of_atoms": 0.444, "formation_energy_eV_per_atom": -0.082, "structure_is_from": "the Materials Project"}], "energy_above_that_mixture_meV_per_atom": 31}, "notes_on_the_results": {"notes": ["No lower state came from starting with parallel or opposed spins."]}, "run_times": {"relaxation_and_ground_state": ["The learned potential PET-MAD, first guess at the structure, which DFT may not use (9 atoms): 17 s on 4 vCPUs (AMD EPYC).", "r²SCAN single point, 6 runs (9 atoms): from 8 s (225 k-points, light settings) to 14 s (288 k-points, light settings) on 4 vCPUs (AMD EPYC), summing to 61 s.", "r²SCAN single point, 9 runs: from 7 s (9 atoms, 225 k-points, spin-polarised, light settings) to 24 s (18 atoms, 144 k-points, spin-polarised, light settings) on 16 vCPUs (AMD EPYC), summing to 2.0 min.", "r²SCAN relaxation, 2 runs (9 atoms, 5 steps): 11 s (270 k-points) and 18 s (640 k-points) on 16 vCPUs.", "r²SCAN single point with band energies (9 atoms, 288 k-points, bands at 424 k-points): 19 s on 16 vCPUs (AMD EPYC).", "r²SCAN single point with density of states (9 atoms, 135 k-points, 1,080-point k-mesh for the density of states): 10 s on 16 vCPUs (AMD EPYC).", "r²SCAN+SOC single point with density of states (9 atoms, 135 k-points, 1,080-point k-mesh for the density of states): 35 s on 16 vCPUs (AMD EPYC).", "Together these used 63 vCPU-minutes."]}}